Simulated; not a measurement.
{"formula": "Hf2NiIr", "space_group": "P2_1/m", "property": "electric field gradients and quadrupole couplings", "method": {"name": "r²SCAN", "program": "our DFT code", "known_error": "These runs use's own PAW data, which differ from the ground state's."}, "notes": ["The gradients are for atoms at rest. Vzz is the tensor's principal value of largest size. A coupling is the size of eQVzz/h, for the isotope's tabulated quadrupole moment Q (Stone, IAEA, INDC(NDS)-0833, 2021). A site's number counts its element's sites in the structure's order.", "Spin–orbit coupling is left out, which can move the gradients at and beside Hf and Ir. In our tests it moved some heavy elements' by next to nothing, and Bi's in Bi₂Se₃ by over half."], "caution": "Some of these results are doubtful; see the notes after them.", "values": {"sites": {"Hf1": {"Vzz_1e21_V_per_m2": 4.92, "asymmetry": 0.47, "isotope": "177Hf", "quadrupole_coupling_size_MHz": 401, "highest_NQR_line_MHz": 84.0}, "Hf2": {"Vzz_1e21_V_per_m2": -6.21, "asymmetry": 0.14, "isotope": "177Hf", "quadrupole_coupling_size_MHz": 506, "highest_NQR_line_MHz": 108}, "Ni": {"Vzz_1e21_V_per_m2": 3.16, "asymmetry": 0.18, "isotope": "61Ni", "quadrupole_coupling_size_MHz": 12.4, "highest_NQR_line_MHz": 6.23}, "Ir": {"Vzz_1e21_V_per_m2": 25.0, "asymmetry": 0.05, "Vzz_axis": "along c", "isotope": "191Ir", "quadrupole_coupling_size_MHz": 494, "highest_NQR_line_MHz": 247}}}, "structure": {"cell": {"a": 5.221, "b": 4.206, "c": 6.524, "beta": 107.73}, "sites": [["Hf", "2e", 0.2103, 0.25, 0.4309], ["Hf", "2e", 0.2216, 0.25, 0.9324], ["Ni", "2e", 0.6774, 0.25, 0.3011], ["Ir", "2e", 0.674, 0.25, 0.7872]], "relaxed_in": "r²SCAN", "starting_structure": "a guess, made by putting other elements into another crystal's structure, and relaxing or resizing it with learned potentials"}, "ground_state": {"method": "r²SCAN", "program": "our DFT code", "energy_above_hull_meV_per_atom": 0, "magnetic_order": "none"}, "notes_on_the_results": {"notes": ["By Löwdin's projections in our DFT code, Ir's d orbitals hold 8.03 electrons, and dxy + dx²−y² − (dxz + dyz)/2 − dz² is −0.03, with z along the axis of Vzz. These counts move charge from anions to cations, so they compare only between sites with like neighbours, and to about 0.03 electron. A positive imbalance makes Vzz more positive, but uneven p orbitals, which aren't counted, often outweigh it.", "The gradient at Ir is less sure than the known error says.", "The gradient at Ni is less sure than the known error says. In our repeats of gradients over 0.3 × 10²¹ V/m² that passed our other checks, our DFT code's and VASP's sizes differed by over a quarter at 17 of 48 sites of Ni, against 4% of the sites of most other elements.", "At Hf1, Hf2 and Ni, a coarser mesh of k-points may change the gradient by up to a quarter, or by 0.04 × 10²¹ V/m² where it is small."]}, "run_times": {"this_property": ["Our DFT code, r²SCAN single point with electric field gradients (8 atoms, 2,808 k-points): 53 s on 16 vCPUs (Intel Xeon).", "Our DFT code, r²SCAN single point with electric field gradients on a coarser k-mesh as a check (8 atoms, 1,404 k-points): 45 s on 16 vCPUs (Intel Xeon).", "Our DFT code, r²SCAN single point (8 atoms, 616 k-points): 21 s on 16 vCPUs (AMD EPYC).", "Together these used 32 vCPU-minutes."]}}